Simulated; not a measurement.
{"property": "migration barrier of a dopant or an impurity", "host": "Al2O3", "host_structure": "θ-phase", "guest": "In", "defect": "interstitial In", "charge": 3, "unpaired_electrons": 0, "choice_of_charge": "A rough first look in r²SCAN tried the charges +3 and +1. This one was taken as the lowest of those over part of the gap. It needn't be the stable one at a given Fermi level.", "definition": "The highest point of the lowest path that was found on which the guest can travel without end in at least one direction, counted from the defect's lowest form (a form is a relaxed local minimum), at a fixed charge and spin. As for diffusion in equilibrium, the path needn't pass through that form, though a guest that starts there has to get out of it first. The guest may take a host atom's site while that atom stays beside it (within 3.3 Å for the lowest form, unless the path has a lower one, and about 4.7 Å on the way, or 0.3 Å more in the larger cell). It leaves out the energy to form the defect, and any trapping at others.", "method": "Plane-wave PAW DFT in our DFT code, on the host's r²SCAN lattice, with the supercell fixed and all atoms free. Forms were relaxed from many starts and joined by climbing-image elastic bands, in r²SCAN at 420 eV, in 100 sites with one mean-value k-point. The search then went on from its low forms and hops in 240 sites with the Γ point. In all it took 261 relaxations and 249 bands in r²SCAN. r²SCAN's barrier is from single points on the deciding structures, at 520 eV with one mean-value k-point. HSE06's adds to each of those the change from r²SCAN to HSE06 in the 100-site cell, where both relaxed the forms and the bands. HSE06 had no search of its own. The barrier has no spin polarisation. Single points at 420 eV, with the searches' k-points, then tested the lowest form and the highest saddle against r²SCAN's triplet and, if that lay under 2.5 eV above, against a start with opposite spins. Warnings about magnetism can come from those. A charged cell has a uniform background, and no correction, which would nearly cancel in a barrier. There is no zero-point, thermal, spin–orbit or added dispersion term.", "known_errors": "Against measured barriers of interstitials, r²SCAN missed 13 in covalent semiconductors, mostly silicon, by 0.11 eV on average (at worst 0.75 too low); 5 of H, Li and He in TiO₂, SnO₂ and In₂O₃ by 0.42 eV on average (at worst 1.15 too low); and 10 loosely measured ones, most in nitrides, by 0.43 eV on average (at worst 1.15 too low). HSE06 did about as well. None was of a halogen or in HfO₂, ZrO₂ or Al₂O₃, and a measured barrier can include trapping or be along a harder direction. The search can miss a lower form or path. A second one, with other random starts and twice the effort, moved 3 of 97 barriers by over 0.1 eV. VASP, on the same structures, came within 0.02 eV of 18 r²SCAN barriers of closed-shell defects in hosts with a gap, on average, and 0.11 at worst.", "doubts": ["Some of these results are doubtful; see the notes after them."], "migration_barrier_eV": {"r2SCAN": 1.06, "HSE06": 1.07}, "r2SCAN_barrier_is_for_travel": "along [0 1 0]", "directions": {"about": "These are r²SCAN's as relaxed, and those by extent count from form A. Directions and planes are in the conventional cell, and stand for their equivalents, which together may span more dimensions than one path does. All but the lowest had a lighter search, and so are upper bounds.", "r2SCAN_barriers_by_extent_of_travel_eV": {"along [0 1 0]": 1.06, "within the (2 0 -1) plane": 1.95, "in all three dimensions": 2.0}, "if_it_never_rests_on_a_host_site": {"r2SCAN_barrier_eV": 0.91, "from_a_form_whose_r2SCAN_energy_is_eV": 0.15, "which_is": "In 0.7 Å from a site of Al, with a displaced Al atom 2.5 Å from it. Nearest to the guest are 3 O at 1.95 to 2.04 Å and 3 O at 2.29 to 2.38 Å."}}, "path": {"about": "Structures and energies here are r²SCAN's as relaxed, before the final single points, and energies count from form A. A letter stands for all of a form's copies by symmetry, and a hop may be taken either way. Up to five of the lowest forms are listed, with those on the path. Other atoms than those named may lie well off their sites.", "forms": {"A": {"r2SCAN_energy_eV": 0.0, "is": "In on a site of Al, with a displaced Al atom 2.8 Å from it. Nearest to the guest are 6 O at 2.02 to 2.24 Å."}, "B": {"r2SCAN_energy_eV": 0.08, "is": "In on a site of Al, with a displaced Al atom 3.0 Å from it. Nearest to the guest are 6 O at 2.02 to 2.23 Å."}, "C": {"r2SCAN_energy_eV": 0.15, "is": "In 0.7 Å from a site of Al, with a displaced Al atom 2.5 Å from it. Nearest to the guest are 3 O at 1.95 to 2.04 Å and 3 O at 2.29 to 2.38 Å."}, "D": {"r2SCAN_energy_eV": 0.23, "is": "In on a site of Al, with a displaced Al atom 3.0 Å from it. Nearest to the guest are 6 O at 2.02 to 2.23 Å."}, "E": {"r2SCAN_energy_eV": 0.27, "is": "In 0.7 Å from a site of Al, with a displaced Al atom 2.6 Å from it. Nearest to the guest are 3 O at 1.94 to 2.05 Å and 2 O at 2.29 Å."}, "F": {"r2SCAN_energy_eV": 0.31, "is": "In between the sites, with a displaced Al atom 2.8 Å from it. Nearest to the guest are 6 O at 2.05 to 2.27 Å."}, "G": {"r2SCAN_energy_eV": 0.39, "is": "In between the sites. Nearest to the guest are 6 O at 2.04 to 2.24 Å."}, "H": {"r2SCAN_energy_eV": 0.47, "is": "In 0.9 Å from a site of Al, with a displaced Al atom 2.6 Å from it. Nearest to the guest are 2 O at 1.90 to 1.95 Å and 4 O at 2.27 to 2.31 Å."}, "I": {"r2SCAN_energy_eV": 0.85, "is": "In between the sites. Nearest to the guest are 4 O at 1.95 to 2.04 Å."}}, "hops": [{"hop": 1, "between": ["G", "F"], "largest_moves": "Al by 0.9 Å", "r2SCAN_energies_along_it_eV": [0.39, 0.43, 0.43, 0.36, 0.31]}, {"hop": 2, "between": ["G", "H"], "largest_moves": "In by 1.4 Å and Al by 1.4 Å", "r2SCAN_energies_along_it_eV": [0.39, 0.56, 1.06, 0.83, 0.73, 0.69, 0.56, 0.47], "is_the_highest": true}, {"hop": 3, "between": ["I", "H"], "largest_moves": "Al by 1.0 Å and In by 0.7 Å", "r2SCAN_energies_along_it_eV": [0.85, 0.85, 0.82, 0.77, 0.72, 0.67, 0.6, 0.5, 0.47]}], "a_sequence_of_hops_that_repeats": [1, 2, 3, 3, 2, 1], "at_the_highest_saddle": "Nearest to the guest are 6 O at 2.00 to 2.40 Å.", "r2SCAN_top_of_the_lowest_path_found_that_passes_through_A_as_relaxed_eV": 1.75}, "r2SCAN_as_relaxed_by_sites_in_the_supercell_eV": {"100": 1.32, "240": 1.06, "100, for the larger cell's form and saddle": 0.81}, "structures": {"about": "The cells are the host's r²SCAN ones. The atoms are those within 4.5 Å of the guest, in Å from it, as r²SCAN relaxed them. The saddle needn't lie beside the lowest form.", "space_group": "C2/m (12)", "conventional_cell_ang": [[11.807, 0.0, 0.0], [0.0, 2.909, 0.0], [-1.365, 0.0, 5.451]], "supercell_ang": [[2.729, 8.728, -10.903], [2.729, -8.728, -10.903], [-13.171, 0.0, 5.451]], "lowest_form": ["In 0.00 0.00 0.00", "O 0.32 -1.70 -1.04", "O 0.35 1.72 -1.09", "O 1.91 0.02 0.93", "O -0.26 1.61 1.44", "O -0.21 -1.50 1.62", "O -2.23 0.22 -0.07", "Al -2.02 1.51 1.31", "Al -0.06 -2.98 0.25", "Al 0.11 3.00 0.19", "O -1.06 0.00 -2.84", "Al -0.16 -1.50 -2.71", "Al -0.17 1.52 -2.73", "Al 1.59 1.47 2.27", "Al 1.63 -1.46 2.26", "Al 3.13 0.01 -0.37", "Al -2.91 -1.42 -0.39", "O 2.65 0.01 -2.06", "O -1.92 -2.84 -0.08", "Al -1.46 -1.38 2.88", "O -2.17 2.76 -0.07", "O 1.79 -2.91 0.89", "O -2.43 0.16 2.56", "O 1.83 2.95 0.87", "O 1.27 0.01 3.38", "Al -3.51 1.55 -0.66", "O -3.23 -1.42 -2.10", "Al 3.07 -2.90 -0.37", "O 4.02 1.48 -0.10", "Al 3.10 2.94 -0.39", "O -3.30 1.47 -2.32", "O 4.04 -1.45 -0.10", "O -1.11 -2.95 -2.94", "O 1.16 -1.46 -3.89", "O 1.16 1.47 -3.90", "O -1.12 2.96 -2.96", "Al -2.91 -0.01 -3.32", "O 2.69 -2.90 -2.09", "O -4.15 -1.42 0.91", "O -4.12 1.48 1.03"], "highest_saddle": ["In 0.00 0.00 0.00", "O -0.42 1.08 1.63", "O -1.93 -0.41 -0.35", "O 0.81 1.06 -1.56", "O 2.08 -0.24 0.46", "O -0.16 -1.73 1.35", "O 0.83 -1.73 -1.43", "Al 1.71 -1.94 0.09", "Al 2.31 1.25 -0.61", "Al -2.26 1.16 1.04", "Al -0.41 -0.37 2.92", "Al -2.11 -1.92 0.89", "Al 1.08 -0.40 -2.80", "O -1.78 2.45 -0.25", "Al -2.26 -0.41 -2.12", "O -2.28 -0.43 2.21", "O -0.82 -0.39 -3.20", "O 2.11 2.53 0.53", "O 1.45 -0.38 3.14", "O 2.95 -0.28 -2.22", "O -1.75 -3.31 -0.28", "Al -0.40 2.52 2.88", "Al 0.95 2.56 -2.73", "Al -2.17 2.51 -1.98", "O -3.12 1.07 -2.32", "Al 1.06 3.91 0.26", "Al 3.92 -0.40 1.00", "O 2.08 -3.50 0.61", "O -2.29 2.57 2.26", "O -3.97 1.06 0.55", "O -0.85 2.48 -3.23", "O -0.24 3.94 1.49", "O 0.72 3.90 -1.48", "O -0.74 1.07 4.04", "O 4.12 1.06 -0.28", "O 1.45 2.52 3.16", "O 3.86 -1.87 -0.24", "O 1.17 1.06 -4.01", "O 2.92 2.36 -2.11", "O -3.11 -1.90 -2.31", "Al 2.38 1.07 3.45", "Al 0.99 -3.34 -2.64", "O -3.91 -1.88 0.54", "Al -0.37 -3.33 2.85", "Al -2.14 -3.32 -1.98", "O -0.69 -1.86 3.96", "O 3.73 1.06 2.24"]}, "notes_on_the_results": {"doubts": ["The r²SCAN search in the smaller supercell gave a path whose top lies 0.5 eV above this path's highest saddle in that same cell. The larger one's search is lighter, so a still lower path is likelier than usual.", "In r²SCAN a form with the displaced host atom further from the guest, or the host further rearranged, lies up to 0.5 eV below the lowest compact form. It isn't the zero here, so the barrier may be too low by that much, or the defect may break up before it travels.", "The r²SCAN search in 100 sites also met a path whose top is at only about 0.8 eV. It isn't counted, since it has a dip that relaxes to a form in which the whole supercell distorts, which may be an effect of its size. That top counts from the lowest compact form too, so that path's own barrier is higher if it passes a lower form."]}, "warnings_in_any_run_including_those_set_aside": {"cutoff_below_recommended": "The cutoff of 420 eV is below the recommended 500 eV.", "neb_end_point": "The first end point is at least 0.038 eV higher than another geometry on the same side of the energy maximum, so the barrier from this end point is underestimated.", "barrier_in_doubt": "The path is highest at an end point, so it has no barrier, to the accuracy of force_tolerance."}, "run_times": ["a first look at one charge, with several r²SCAN relaxations side by side, in our DFT code (101 atoms): 121 s on 16 vCPUs (AMD EPYC).", "a stretch of the search, which is many r²SCAN relaxations and elastic bands, in our DFT code, 6 runs (101 to 241 atoms): 33 to 6,374 s each on 16 vCPUs (AMD EPYC).", "r²SCAN single point, in our DFT code, 2 runs (101 atoms): 16 to 17 s each on 16 vCPUs (AMD EPYC).", "r²SCAN single point, at the higher cutoff and on the finer mesh, in our DFT code, 5 runs (241 atoms): 31 to 51 s each on 16 vCPUs (AMD EPYC).", "relaxations in r²SCAN and then in HSE06, in our DFT code, 3 runs (101 atoms): 53 to 57 s each on 16 vCPUs (AMD EPYC).", "elastic bands in r²SCAN and then in HSE06, with their ends' relaxations, in our DFT code, 2 runs (101 atoms): 232 to 285 s each on 16 vCPUs (AMD EPYC).", "HSE06 single point, in our DFT code (101 atoms): 45 s on 16 vCPUs (AMD EPYC).", "r²SCAN single points that test a closed shell against spin-polarised states, in our DFT code, 3 runs (101 to 241 atoms): 41 to 103 s each on 16 vCPUs (AMD EPYC)."]}